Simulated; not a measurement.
{"formula": "SrYCuTe2Se", "space_group": "Cmcm", "property": "relaxed structure and formation energy", "method": {"name": "r²SCAN+rVV10", "program": "dft"}, "notes": ["A learned potential took the relaxation's first steps, and DFT finished it. No distortion of lower symmetry was looked for, except any that an order of spins or orbitals brings, so the crystal may be unstable against one.", "The values with spin–orbit coupling rest on a further run, with no atom moved. All the others leave it out.", "The hull is built from a list of measured and predicted phases of these elements, in the same method. Most of those were relaxed by a learned potential and then loosely by DFT, which in a few left the potential's cell as it was.", "In our tests the cohesive energies of 22 transition metals missed by 0.4 eV per atom on average, and a compound carries its elements' errors in proportion.", "Our list of phases has no other structure of this formula, so none was compared.", "r²SCAN+rVV10 puts Cu's and Ag's filled d levels too high, so such a compound's gap is typically 0.6 to 1.1 eV too narrow, and can close.", "With spin–orbit coupling a gap in r²SCAN+rVV10 is usually too narrow, so it needn't be nearer the real one than the gap without."], "values": {"formation_energy_eV_per_atom": -1.544, "energy_above_hull_meV_per_atom": 8, "cohesive_energy_eV_per_atom": 4.57, "band_gap_eV": 0.88, "gap_is_direct": false, "least_direct_gap_eV": 1.27, "density_g_per_cm3": 5.84, "volume_Å3_per_atom": 27.2, "magnetic_order": "none", "formation_energy_with_spin_orbit_eV_per_atom": -1.538, "band_gap_with_spin_orbit_eV": 0.73, "least_direct_gap_with_spin_orbit_eV": 1.16, "dimensions_of_bonding": 3, "is_polar": false, "nearest_neighbours_Å": {"Cu–Se": 2.53, "Cu–Te": 2.62, "Y–Se": 2.86, "Sr–Se": 3.14}, "neighbours": {"Sr": "2 Se at 3.14 Å and 6 Te (4 at 3.41 and 2 at 3.60 Å)", "Y": "2 Se at 2.86 Å, 4 Te at 3.05 Å and 4 Cu at 3.45 Å [YSe₂Te₄ octahedron]", "Cu": "2 Se at 2.53 Å, 2 Te at 2.62 Å and 4 Y at 3.45 Å [CuSe₂Te₂ tetrahedron, angles 99 to 115°]", "Te": "1 Cu at 2.62 Å, 2 Y at 3.05 Å and 3 Sr (2 at 3.41 and 1 at 3.60 Å)", "Se": "2 Cu at 2.53 Å (115° apart), 2 Y at 2.86 Å and 2 Sr at 3.14 Å"}, "shortest_distances_of_other_pairs_Å": {"Sr–Cu": 3.67}, "lowest_mixture_of_other_formulas": [{"formula": "SrYCuTe3", "space_group": "Cmcm", "share_of_atoms": 0.5, "formation_energy_eV_per_atom": -1.418, "structure_is_from": "our own calculations"}, {"formula": "SrY2Se4", "space_group": "Pnma", "share_of_atoms": 0.292, "formation_energy_eV_per_atom": -2.282, "structure_is_from": "the Materials Project"}, {"formula": "Cu7Te4", "space_group": "P-3m1", "share_of_atoms": 0.115, "formation_energy_eV_per_atom": -0.071, "structure_is_from": "OQMD"}, {"formula": "SrTe", "space_group": "Fm-3m", "share_of_atoms": 0.083, "formation_energy_eV_per_atom": -2.04, "structure_is_from": "the Materials Project"}, {"formula": "Cu", "share_of_atoms": 0.01}], "energy_above_that_mixture_meV_per_atom": 8}, "structure": {"cell": {"a": 4.257, "b": 14.279, "c": 10.74}, "sites": [["Sr", "4c", 0, 0.2684, 0.25], ["Y", "4a", 0, 0, 0], ["Cu", "4c", 0, 0.5256, 0.25], ["Te", "8f", 0, 0.3551, 0.5647], ["Se", "4c", 0, 0.9302, 0.25]], "relaxed_in": "r²SCAN+rVV10", "before_relaxation": {"source": "a calculated one from the Open Quantum Materials Database", "space_group": "Cmcm", "cell": {"a": 4.234, "b": 14.498, "c": 10.76}, "sites": [["Sr", "4c", 0, 0.2675, 0.25], ["Y", "4a", 0, 0, 0], ["Cu", "4c", 0, 0.5255, 0.25], ["Te", "8f", 0, 0.3547, 0.5635], ["Se", "4c", 0, 0.9292, 0.25]]}}, "notes_on_the_results": {"notes": ["Through its 6 Te and 2 Se, Sr shares faces with 2 Sr, edges with 4 Sr, 6 Y and 3 Cu, and corners with 4 Y and 4 Cu. Through its 4 Te and 2 Se, Y shares edges with 6 Sr, 2 Y and 4 Cu, and corners with 4 Sr and 2 Y (Y–Se–Y 139°). Through its 2 Te and 2 Se, Cu shares edges with 3 Sr and 4 Y, and corners with 4 Sr and 2 Cu (Cu–Se–Cu 115°).", "The formation energy is relative to fcc Sr (ferromagnetic in r²SCAN+rVV10, unlike the real metal; the moments lower that metal by about 8 meV per Sr atom), hcp Y (ferromagnetic in r²SCAN+rVV10, unlike the real metal; the moments lower that metal by about 40 meV per Y atom), fcc Cu, trigonal Te and trigonal Se.", "No moments survive from a start with parallel spins.", "The band gap is indirect, from Γ to the zone-boundary point k = (0, 1, 0). The least direct gap lies at the zone-boundary point k = (0, 1, 0). Here k is in the reciprocal axes of the conventional cell."], "on_the_method": {"known_error": "On compounds with a large volume per atom in our tests, it missed measured formation enthalpies by 0.06 eV per atom and volumes by 1.7% on average. Its competing phases and elements may have used any of our builds. Put on one zero, their energies agreed within 0.13 meV per atom in nine of ten, but about one magnetic run in fifty ended in another state."}}, "run_times": {"relaxation_and_ground_state": ["The learned potential PET-MAD, first guess at the structure, which DFT may not use (12 atoms): 17 s on 4 vCPUs (AMD EPYC).", "r²SCAN+rVV10 single point, 3 runs (12 atoms): from 15 s (48 k-points) to 20 s (144 k-points) on 4 vCPUs (AMD EPYC), summing to 55 s.", "r²SCAN+rVV10 relaxation (12 atoms, 81 k-points, 6 steps): 11 s on 16 vCPUs (AMD EPYC).", "r²SCAN+rVV10 single point with band energies (12 atoms, 80 k-points, bands at 99 k-points): 15 s on 16 vCPUs (AMD EPYC).", "r²SCAN+rVV10 single point with band energies (12 atoms, 80 k-points, bands at 8 k-points): 17 s on 4 vCPUs (AMD EPYC).", "r²SCAN+rVV10+SOC single point with band energies, 2 runs (12 atoms, 48 k-points): 17 s (with a search for the band edges over many further k-points) and 18 s (bands at 10 k-points) on 16 vCPUs (AMD EPYC).", "Together these used 22 vCPU-minutes."]}}